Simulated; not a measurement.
{"material": "amorphous SiO₂/largely crystalline HfO₂ with an oxide layer of C, at 10.9×10¹⁴ cations/cm²", "family": "thinner and thicker dipole layers between amorphous silica and largely crystalline hafnia", "design": {"dopant": "C", "codopant": null, "share": 50, "cations": 12}, "added_cations_1e14_per_cm2": {"C": 10.88}, "method": "Learned potentials made this structure. NEP89 quenched the two films, and PET-MAD relaxed them, and then, with every mass set to 25 u, melted the middle of the stack at 5000 K, held it at 3200 K for 4.5 ps, cooled it to 1400 K in 9 ps and then to 100 K, and relaxed it. r²SCAN at 500 eV (PAW, Γ point, dipole correction) then relaxed it for up to 12 steps, towards 0.12 eV/Å. Atoms tagged 0 stayed where the potentials put them, and those tagged 2 moved as one body. The undoped stacks' and crystalline oxides' values were calculated beforehand in the DFT code, with the same PAW files. A threshold shift is the vacuum step of a blank, which is the same stack with a layer of HfO₂, less this stack's. In trials with C alone, at eight cations a cell, no chain of bonds joined the silica to the hafnia in 12 of 16 cells. The shift of such a cell is that of two separate faces with the oxide between them, and not of a bonded gate stack. About half of the carbon was free CO₂. The blank's layer has as many cations as this one. What HSE06 adds to the blank is taken from a blank with eight. No cell was tested for whether bonds still join the silica to the hafnia.", "check_against_measurements": "At this dose the method failed its check. With La, Al and Y, mean shifts from the blank were 0.37 V off, where predicting no shift gives 0.29, though the three came out in the measured order. From the stack with no layer, which wasn't the check's zero, they were 0.20 V off. The measured values were interpolated or scaled from other doses, and the other elements and quantities are unchecked at this one. No measured shift was compared for C.", "limits": "There is no silicon channel, gate metal or fixed charge, and the layer was put at the interface by hand. The potentials have no explicit long-range electrostatics. PET-MAD's energies favour large dipoles more than r²SCAN's do, so it probably exaggerates differences between layers. The slab's free faces can set its gap. The melt's height is fixed by an assumed volume for each oxide, which the added thickness mostly repeats.", "note": "This is one small glass. Its step scatters from glass to glass by 0.6 to 1.2 V, depending on the layer, so only the mean of many is a prediction. A state's shares are as the DFT code divides it among the atoms, and another division would give other shares.", "zero_of_the_shifts": "The blank only adds HfO₂ to HfO₂, which should shift nothing, yet its vacuum step lies 0.41 ± 0.05 V from that of the stack with no layer, for an unknown cause. So the zero of these shifts is unsure by about that much, and those from the blank were mostly more negative than the measured ones.", "r2SCAN": {"vacuum_step_hafnia_less_silica_eV": 1.406, "slab_gap_eV": 2.134, "highest_filled_state_shares": {"O": 0.94, "Si": 0.0, "Hf": 0.06, "C": 0.0}, "lowest_empty_state_shares": {"O": 0.45, "Si": 0.09, "Hf": 0.0, "C": 0.45}, "threshold_shift_V": -3.322, "largest_force_left_eV_per_angstrom": 0.497, "dopants": {"C": {"effective_coordination_number": 2.18, "oxygen_bond_angstrom": 1.189, "share_of_its_oxygens_on_Si": 0.07, "share_of_its_oxygens_on_Hf": 0.22}}, "Si_O_Si_bridges": 47, "oxygens_on_one_Si": 2, "O_O_bonds": 0}, "structure_from_the_learned_potentials": {"cell_angstrom": [10.5, 10.5, 32.0], "elements": "O Si Si Si O O O Si O O O Si Si O Si O Si Si Si O Si O O Si O O O Si Si O O O O O Si O O Si O O Si O O O O Si O O Si O O O O Si O Si O O O Si Si O O Si O O O O O O O O O O O O O O O Hf O O O Hf O O O Hf O O Hf O Hf O O O O Hf O O O Hf O O Hf O O Hf Hf Hf O O O Hf O Hf O O O O O Hf Hf Hf Hf O O O Hf Hf O O Hf O O O Hf Hf Hf O Hf O O O O C C O O C O C O O O C C C O O O O C C O C O O C O O O O O C O O O O O", "tags": "001111000001101110010001101001100011101001111100110101001111100011011110122121111112121212212111211222211221211221212212121221111222122211212221111111111111111111111111111111111111", "positions_angstrom": [[3.377, 3.662, 5.78], [4.443, 4.417, 6.764], [7.201, 6.619, 8.921], [3.555, 1.591, 13.029], [7.761, 7.064, 12.088], [1.53, 6.878, 12.184], [4.053, 10.207, 8.228], [3.452, 9.07, 7.226], [10.32, 10.194, 5.593], [0.429, 7.787, 6.877], [9.6, 4.135, 7.091], [3.584, 9.332, 11.96], [4.812, 0.264, 9.522], [0.727, 4.237, 5.136], [4.741, 4.31, 12.302], [4.127, 1.703, 9.824], [0.95, 8.097, 11.265], [1.226, 7.245, 8.225], [0.24, 4.218, 8.21], [3.462, 5.194, 12.692], [5.361, 7.169, 6.708], [0.87, 9.965, 8.048], [9.397, 2.346, 5.102], [8.41, 8.242, 11.157], [0.802, 1.216, 9.926], [4.699, 8.564, 6.321], [8.209, 1.959, 10.731], [9.644, 3.925, 5.504], [10.428, 0.563, 8.723], [2.008, 9.332, 11.544], [9.05, 10.463, 9.288], [4.219, 6.012, 6.641], [7.773, 5.666, 7.736], [6.551, 6.678, 5.716], [1.3, 2.316, 11.002], [4.622, 2.773, 12.944], [9.94, 3.742, 9.533], [0.819, 9.331, 6.548], [7.464, 9.024, 20.735], [2.749, 7.837, 8.063], [1.814, 3.294, 5.983], [8.243, 7.684, 9.604], [2.197, 1.761, 12.259], [3.949, 0.048, 13.053], [6.138, 5.013, 12.662], [2.894, 6.663, 13.038], [6.019, 4.172, 6.371], [0.948, 5.666, 8.321], [7.82, 0.441, 10.224], [6.412, 0.5, 9.408], [9.992, 1.498, 7.47], [9.933, 8.447, 11.663], [1.41, 1.772, 5.572], [3.777, 3.282, 9.684], [2.364, 9.515, 6.097], [7.235, 5.285, 6.226], [3.911, 7.89, 12.619], [2.231, 3.396, 10.222], [0.83, 7.75, 9.706], [9.204, 3.251, 10.91], [7.285, 5.572, 11.655], [4.112, 3.984, 8.288], [5.928, 7.349, 8.236], [10.37, 1.303, 5.888], [6.718, 5.675, 10.141], [0.005, 2.849, 11.804], [1.483, 3.366, 7.58], [7.69, 9.712, 11.298], [4.528, 9.704, 10.717], [8.473, 4.472, 11.642], [4.707, 4.06, 10.727], [8.346, 4.826, 5.11], [7.562, 7.664, 18.918], [3.408, 5.316, 25.08], [10.407, 0.065, 25.077], [8.69, 1.304, 23.255], [6.907, 7.843, 24.89], [1.795, 6.678, 23.252], [4.869, 5.712, 19.289], [3.407, 8.118, 22.79], [5.194, 6.716, 23.135], [1.354, 3.914, 22.589], [6.194, 4.042, 21.682], [10.408, 3.842, 26.466], [1.617, 1.401, 23.234], [8.656, 2.548, 26.837], [6.801, 6.974, 20.947], [1.658, 1.179, 25.36], [3.328, 1.853, 14.869], [5.157, 7.801, 26.845], [3.408, 3.841, 26.462], [8.648, 9.248, 23.02], [5.159, 1.178, 25.36], [3.422, 8.686, 18.678], [2.196, 10.383, 19.408], [0.057, 6.631, 21.3], [3.406, 2.59, 24.876], [8.77, 0.068, 21.552], [6.964, 1.14, 21.304], [1.662, 4.988, 26.896], [3.408, 0.063, 25.074], [8.658, 6.434, 25.377], [1.657, 2.548, 26.83], [1.597, 4.045, 16.112], [1.694, 5.577, 21.42], [8.658, 10.245, 26.893], [10.408, 5.318, 25.084], [7.028, 7.993, 22.809], [10.407, 9.098, 26.472], [1.567, 0.09, 21.501], [3.274, 1.601, 21.25], [5.158, 2.547, 26.832], [10.4, 2.594, 24.878], [7.044, 2.674, 22.725], [5.158, 4.987, 26.895], [10.368, 7.94, 22.722], [10.399, 7.845, 24.891], [8.655, 7.802, 26.852], [0.526, 1.468, 15.026], [6.906, 2.591, 24.877], [9.89, 0.063, 13.574], [8.657, 1.181, 25.362], [3.265, 6.648, 18.8], [5.16, 6.43, 25.373], [6.909, 3.84, 26.465], [1.57, 9.164, 23.006], [3.382, 9.633, 21.518], [8.671, 3.812, 22.701], [4.98, 0.388, 21.43], [3.408, 9.096, 26.469], [6.91, 5.316, 25.082], [1.659, 10.244, 26.89], [10.261, 2.746, 22.768], [5.157, 10.243, 26.891], [1.655, 7.802, 26.844], [8.66, 4.989, 26.897], [5.159, 5.603, 21.245], [3.173, 2.808, 22.773], [6.908, 9.096, 26.471], [5.446, 9.336, 22.716], [1.658, 6.431, 25.374], [6.909, 0.063, 25.077], [3.406, 7.841, 24.888], [8.618, 6.764, 23.309], [4.466, 10.495, 19.385], [7.308, 7.88, 20.059], [3.89, 9.292, 15.988], [3.099, 6.54, 16.771], [3.456, 2.851, 18.053], [7.337, 5.958, 15.757], [7.226, 4.826, 15.986], [8.174, 2.156, 16.108], [5.392, 2.663, 19.308], [10.284, 3.984, 20.293], [3.323, 6.98, 21.081], [10.345, 8.758, 17.881], [3.344, 9.872, 19.179], [0.646, 4.451, 15.588], [7.466, 7.081, 15.505], [9.361, 4.898, 18.377], [4.957, 8.847, 15.966], [10.399, 9.391, 21.137], [4.414, 2.759, 18.699], [3.468, 6.249, 15.584], [10.2, 4.842, 15.045], [9.825, 4.457, 19.332], [8.339, 2.221, 17.25], [2.574, 6.752, 14.641], [10.446, 0.768, 14.302], [5.073, 1.702, 23.148], [9.747, 9.744, 17.762], [1.914, 5.464, 19.435], [3.594, 4.495, 21.836], [10.335, 1.406, 21.249], [4.293, 1.912, 15.556], [0.457, 7.777, 17.977], [5.253, 1.916, 16.163], [2.842, 9.793, 15.967], [8.002, 2.059, 14.962], [4.453, 5.636, 15.236]]}, "structure_after_r2SCAN": {"cell_angstrom": [10.5, 10.5, 32.0], "elements": "O Si Si Si O O O Si O O O Si Si O Si O Si Si Si O Si O O Si O O O Si Si O O O O O Si O O Si O O Si O O O O Si O O Si O O O O Si O Si O O O Si Si O O Si O O O O O O O O O O O O O O O Hf O O O Hf O O O Hf O O Hf O Hf O O O O Hf O O O Hf O O Hf O O Hf Hf Hf O O O Hf O Hf O O O O O Hf Hf Hf Hf O O O Hf Hf O O Hf O O O Hf Hf Hf O Hf O O O O C C O O C O C O O O C C C O O O O C C O C O O C O O O O O C O O O O O", "tags": "001111000001101110010001101001100011101001111100110101001111100011011110122121111112121212212111211222211221211221212212121221111222122211212221111111111111111111111111111111111111", "positions_angstrom": [[3.377, 3.662, 5.78], [4.443, 4.417, 6.764], [7.188, 6.607, 8.932], [3.427, 1.635, 13.137], [7.74, 7.066, 12.083], [1.464, 6.921, 12.185], [4.053, 10.207, 8.228], [3.452, 9.07, 7.226], [10.32, 10.194, 5.593], [0.429, 7.787, 6.877], [9.6, 4.135, 7.091], [3.528, 9.39, 11.989], [4.782, 0.267, 9.537], [0.727, 4.237, 5.136], [4.694, 4.295, 12.328], [4.057, 1.684, 9.778], [0.918, 8.132, 11.256], [1.226, 7.245, 8.225], [0.24, 4.218, 8.21], [3.45, 5.284, 12.475], [5.361, 7.169, 6.708], [0.87, 9.965, 8.048], [9.397, 2.346, 5.102], [8.378, 8.245, 11.151], [0.784, 1.238, 9.92], [4.699, 8.564, 6.321], [8.193, 1.957, 10.706], [9.644, 3.925, 5.504], [10.428, 0.563, 8.723], [1.962, 9.377, 11.52], [9.037, 10.469, 9.269], [4.219, 6.012, 6.641], [7.773, 5.666, 7.736], [6.551, 6.678, 5.716], [1.276, 2.343, 11.003], [4.493, 2.814, 13.046], [9.914, 3.755, 9.514], [0.819, 9.331, 6.548], [7.012, 8.985, 20.538], [2.749, 7.837, 8.063], [1.814, 3.294, 5.983], [8.237, 7.666, 9.602], [2.124, 1.782, 12.267], [3.87, 0.104, 13.064], [6.092, 5.014, 12.68], [2.85, 6.675, 13.007], [6.019, 4.172, 6.371], [0.948, 5.666, 8.321], [7.798, 0.442, 10.202], [6.38, 0.515, 9.405], [9.992, 1.498, 7.47], [9.9, 8.508, 11.634], [1.41, 1.772, 5.572], [3.775, 3.272, 9.692], [2.364, 9.515, 6.097], [7.235, 5.285, 6.226], [3.833, 7.948, 12.643], [2.223, 3.415, 10.219], [0.813, 7.759, 9.696], [9.165, 3.264, 10.886], [7.229, 5.576, 11.674], [4.112, 3.984, 8.288], [5.928, 7.349, 8.236], [10.37, 1.303, 5.888], [6.66, 5.698, 10.152], [-0.033, 2.89, 11.777], [1.483, 3.366, 7.58], [7.64, 9.703, 11.253], [4.492, 9.728, 10.742], [8.414, 4.477, 11.599], [4.753, 3.937, 10.761], [8.346, 4.826, 5.11], [7.203, 7.511, 18.827], [2.979, 5.218, 24.987], [9.978, -0.033, 24.984], [8.254, 1.185, 23.137], [6.478, 7.745, 24.797], [1.381, 6.566, 23.146], [4.495, 5.617, 19.205], [2.984, 8.005, 22.701], [4.766, 6.62, 23.027], [0.903, 3.751, 22.333], [5.798, 3.935, 21.558], [9.979, 3.744, 26.372], [1.193, 1.289, 23.139], [8.227, 2.45, 26.744], [6.376, 6.926, 20.855], [1.228, 1.081, 25.266], [2.951, 1.82, 14.854], [4.728, 7.703, 26.752], [2.979, 3.743, 26.369], [8.217, 9.156, 22.851], [4.73, 1.08, 25.266], [3.179, 8.562, 18.468], [1.834, 10.132, 19.287], [-0.338, 6.521, 21.171], [2.977, 2.492, 24.783], [8.338, -0.012, 21.385], [6.51, 1.058, 21.209], [1.232, 4.89, 26.803], [2.978, -0.035, 24.981], [8.228, 6.336, 25.284], [1.228, 2.45, 26.737], [0.661, 4.367, 15.477], [1.292, 5.465, 21.331], [8.229, 10.147, 26.8], [9.979, 5.22, 24.991], [6.607, 7.914, 22.737], [9.978, 9.0, 26.379], [1.15, -0.029, 21.406], [2.831, 1.501, 21.14], [4.728, 2.449, 26.738], [9.971, 2.496, 24.785], [6.634, 2.575, 22.633], [4.729, 4.889, 26.802], [9.928, 7.826, 22.603], [9.97, 7.747, 24.798], [8.226, 7.704, 26.759], [-0.009, 1.462, 15.06], [6.477, 2.493, 24.784], [9.06, 0.403, 13.566], [8.228, 1.083, 25.269], [2.872, 6.519, 18.779], [4.731, 6.332, 25.28], [6.48, 3.742, 26.372], [1.135, 9.052, 22.892], [2.972, 9.527, 21.444], [8.269, 3.691, 22.572], [4.56, 0.29, 21.368], [2.979, 8.998, 26.376], [6.48, 5.218, 24.989], [1.23, 10.146, 26.797], [9.833, 2.598, 22.691], [4.727, 10.145, 26.798], [1.226, 7.704, 26.751], [8.23, 4.891, 26.804], [4.774, 5.495, 21.174], [2.743, 2.696, 22.673], [6.479, 8.998, 26.378], [5.033, 9.247, 22.65], [1.229, 6.333, 25.28], [6.479, -0.035, 24.984], [2.976, 7.743, 24.795], [8.191, 6.676, 23.202], [4.087, 10.39, 19.299], [6.9, 7.8, 19.948], [3.871, 8.983, 15.826], [2.893, 6.146, 16.714], [2.566, 2.616, 17.978], [6.454, 4.895, 16.635], [6.45, 3.792, 17.006], [7.786, 0.919, 17.661], [4.521, 2.719, 19.225], [9.584, 3.9, 19.844], [2.902, 6.897, 20.935], [10.334, 8.56, 18.092], [3.015, 9.714, 19.037], [-0.39, 4.623, 15.055], [6.472, 5.976, 16.227], [9.186, 4.952, 17.817], [4.86, 8.385, 15.858], [9.976, 9.285, 21.008], [3.526, 2.674, 18.637], [3.16, 5.748, 15.555], [9.065, 4.867, 14.601], [9.4, 4.446, 18.84], [7.988, 1.145, 18.776], [2.597, 6.625, 14.593], [9.768, 0.93, 14.323], [4.632, 1.61, 23.044], [9.672, 9.493, 17.917], [1.577, 5.229, 19.363], [3.206, 4.439, 21.855], [9.927, 1.301, 21.133], [3.793, 1.71, 15.704], [0.478, 7.598, 18.199], [4.644, 1.556, 16.432], [2.897, 9.624, 15.733], [7.591, 0.71, 16.539], [3.798, 4.766, 15.185]]}, "run_times": ["melt and quench of 2 cells with the learned potential PET-MAD, 64 runs (180 atoms): 2,877 to 6,051 s each on 4 vCPUs (AMD EPYC, Intel Xeon).", "r²SCAN relaxation, 117 runs (180 atoms): 285 to 1,718 s each on 16 vCPUs (AMD EPYC, Intel Xeon).", "HSE06 single point, 3 runs (180 atoms): 545 to 676 s each on 16 vCPUs (AMD EPYC).", "r²SCAN relaxation, 4 runs (180 atoms): 902 to 1,943 s each on 16 vCPUs (AMD EPYC, Intel Xeon)."]}